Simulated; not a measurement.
{"title": "Selective deposition: binding and first reactions of SiH₃Me [methylsilane] on amorphous Si₂N₂O with 1.7 NH₂, 3.4 OH and 3.4 NH per nm²", "notation": "A star marks what is bound to the surface. Me is methyl.", "series": [{"series": "Selective deposition: SiH₃Me [methylsilane] on each surface", "what_changes": "the surface"}, {"series": "Selective deposition: each precursor on amorphous Si₂N₂O with 1.7 NH₂, 3.4 OH and 3.4 NH per nm²", "what_changes": "the precursor"}], "method": {"slab": "The slab was cut from a glass that learned NEP potentials quenched from the melt, and that r²SCAN+rVV10 relaxed to zero stress. Its lower part is held, and the cut bonds there are capped with H. The learned PET-MAD-S 1.6 annealed both the glass and the slab's top, and r²SCAN+rVV10 then chose among several forms. For this record DFT relaxed all but the 43 held atoms of the slab's 115 (Si₃₅N₃₈H₂₄O₁₈), in a periodic cell of 10.92 by 10.79 Å at 90° (1.18 nm²) that is 30 Å high.", "dft": "Plane-wave PAW DFT, with a cutoff of 540 eV (around which the plane waves fade out), the Γ point alone, Gaussian smearing of 0.01 eV and a dipole correction. Each gas is one molecule in a box, at the same cutoff. Structures were converged on r²SCAN+rVV10's own forces, to 0.03 eV/Å unless a doubt says otherwise, by our optimiser, in which a learned potential only chooses the next point. Each energy is then a single point with a search for lower electronic states, magnetic ones included. The values in HSE06-D3(BJ), optB88-vdW, rev-vdW-DF2 and ωB97M-V are such single points on r²SCAN+rVV10's structures, and not those methods' own minima or saddles.", "search_for_poses": "Poses of the whole molecule were proposed by the learned potential PET-MAD-S 1.6.0 and another learned potential, from 240 starts and by brief heating. DFT relaxed 6 of the lowest. The bound state is the lowest that stayed whole, of those and of the reactions' own starts, and a lower one may exist.", "search_for_reactions": "The sorts of reaction were chosen by rule, from the molecule's groups and the face's sites. Each was searched with the potential PET-MAD (PET-MAD-S 1.6, learned from r²SCAN without spin), with D3(BJ) added, from many docked starts at a few sites of each kind and from the lowest poses, by climbing from half-made bonds and by driving them. A second search with a learned potential proposed further paths. DFT followed the likeliest paths of the likeliest sorts, going by their tops and by how firmly their products are held. A product is its own path's, and a lower one may lie at another site. A saddle has a negative curvature in DFT, and was followed down on both sides. No barrier was searched for between the gas, the bound state and a path's own start. A lower path, or another reaction altogether, may exist.", "warnings": "The optimiser's points go through the program's interface for dynamics, which can warn of a trajectory's energy whenever the search jumps to an unrelated structure. A real change of electronic state at a given structure shows against its single point, and is then listed as a doubt.", "states": "All of these are r²SCAN+rVV10's, unless a key names another method. An atom's number is its place in the cell, and a bonded neighbour is any atom within about 1.3 times the sum of the covalent radii, which at a saddle can be a mere contact. Energies count from the surface before the step, with any arriving gas far away. An imaginary wavenumber is from DFT's curvature along a direction that the optimiser's model gave, so its size is a lower limit. A slab's gap and edges are those of the whole thin slab at its k-points, surface states and underside included, so they aren't the material's own. Where a molecule has no bound empty level, its LUMO is a state of its box. The dipole is the whole cell's, and is positive where its positive end is on top. Lists of vibrations hold the other atoms still, and so can give a smaller imaginary one. Positions are those of the molecule and the atoms that hold it, with the vacuum along +z."}, "known_errors": ["This method's transition states missed our check against measurements: r²SCAN+rVV10 put 18 of 19, mostly of small molecules on silicon and metals, lower against the gas than experiments do, and was off by 0.38 eV on average (76% of their mean size, or 3.7 decades in a rate at 250 °C), and rev-vdW-DF2 by 0.30 eV (59%). A second check judged r²SCAN+rVV10's mean errors by pass marks that we fixed beforehand. Its measurements are mostly of small molecules, and its desorptions mostly of weakly bound ones, near 200 K. The 55 free-energy barriers to desorption from metals were 22% off, mostly too high, which passes, but is no better than guessing one value for all (rev-vdW-DF2 was 30% off, mostly too low, and misses). Without Au and Ag r²SCAN+rVV10's error is 32%, which would miss. The 31 on bare oxides and graphite were 18% off, which passes (rev-vdW-DF2 was 29% off, and misses). The 20 prefactors of desorption were 1.5 decades off, mostly too high, which only just passes, but is no better than guessing one value for all. The 16 free-energy barriers to a first reaction on metals were 26% off, mostly too low, which misses (rev-vdW-DF2 was 26% off, mostly too low, and misses). The 14 free-energy barriers to a layer's decomposition on metals were 51% off, mostly too high, which misses, and is no better than guessing one value for all (rev-vdW-DF2 was 50% off, and misses). The worst was four times too high, in a perfect layer that left its fragments no free site, and 3 more layers gave no value. The 10 chances that a precursor reacts at a collision were 4.2 decades off, too high in 8, which misses, and is no better than guessing one value for all (rev-vdW-DF2 was 4.0 decades off, too high in 8, and misses). About half of those references are our estimates from the dose that saturates a face, whereas the calculation is for its best site. The 12 chances that H₂ or CH₄ reacts at a collision with a metal were 1.6 decades off, too high in 12, which passes (rev-vdW-DF2 was 1.0 decades off, too high in 10, and passes). The 43 full layers' densities were 27% off, which misses. On metals the outcome was right for 42 of 43 molecules that react on heating, and 18 of 27 that leave whole, which misses. Another 5 of its slowest cases hadn't ended. No rate was checked for a precursor of Mo, Ru or Hf, on a native oxide, or for any precursor on a layer.", "In r²SCAN+rVV10, 39 bound states moved by 0.02 eV on average (1% of the binding), and by 0.2 eV at most. The tops of 34 fastest reactions moved by 0.11 eV (11% of the barrier): four were lower by 0.1 to 0.5 eV, and three were higher, the worst by 0.8 and 1.2 eV. Once a slower reaction's top fell by 0.5 eV, which made it the fastest. Both searches share their potentials and their rules for sites, so they can miss the same path.", "Outside the rates, energies are electronic ones, extrapolated to no smearing, with no zero-point, thermal or entropy terms and no spin–orbit coupling. They hold for this slab and coverage, and the slab's size wasn't varied for this case.", "The face is one ideal slab, without steps, defects or impurities other than any that its description names, and it carries one such molecule in each cell.", "These are calculated steps on ideal slabs, and no forecast of whether or where a film grows, even where the methods agree. A rule that we built on such steps called 22 of 50 published cases of selective deposition rightly (44%), where always saying “no selectivity” gets 25.", "The Si₂N₂O slab isn't in its lowest form. The values here count from the slab as it was prepared, unless they say otherwise."], "doubts": ["This is one patch of 1.2 nm² of one glass, whose sites differ from each other and from other patches'. Its top has tetrahedra that share an edge, which may be unusually reactive."], "binding": {"value": {"quantity": "adsorption energy, which is negative where it binds. With its sign turned it's the barrier to desorption, if none lies in the way of adsorption", "eV": {"r²SCAN+rVV10": -0.4, "HSE06-D3(BJ)": -0.48, "optB88-vdW": -0.48, "rev-vdW-DF2": -0.35, "ωB97M-V": -0.44}, "agreement": "The slab's 5 methods with dispersion agree on the sign, and span 0.13 eV, or 32% of r²SCAN+rVV10's value."}, "relaxed_poses_above_the_lowest_in_r²SCAN+rVV10_eV": "0.00, 0.02, 0.03, 0.03, 0.04, 0.06. These are the relaxations' own energies, before any search for a lower magnetic state.", "held_by": "no bond or hydrogen bond, going by distances", "shortest_distances_Å": {"its H to the face's H": 2.03}, "states": {"the surface alone": {"bonded_neighbours_Å": {"N79": "H98 1.02, Si75 1.69, Si62 1.70", "H100": "N83 1.01"}, "bader_charges_e": {"N79": -2.06, "H100": 0.41}, "gap_eV": {"r²SCAN+rVV10": 4.45, "HSE06-D3(BJ)": 5.21}, "band_edges_from_the_vacuum_eV": {"r²SCAN+rVV10": {"highest_filled": -5.58, "lowest_empty": -1.13}, "HSE06-D3(BJ)": {"highest_filled": -6.24, "lowest_empty": -1.03}}, "dipole_e_Å": -0.1}, "the free molecule": {"bonded_neighbours_Å": {"Si116": "H117 1.48, H119 1.48, H118 1.48, C120 1.87", "H119": "Si116 1.48"}, "bader_charges_e": {"Si116": 2.81, "H119": -0.7}, "homo_lumo_gap_eV": {"r²SCAN+rVV10": 8.06, "HSE06-D3(BJ)": 8.33}}, "the bound molecule": {"bonded_neighbours_Å": {"N79": "H98 1.02, Si75 1.69, Si62 1.70", "H100": "N83 1.02", "Si116": "H119 1.49, H118 1.49, H117 1.49, C120 1.86", "H119": "Si116 1.49"}, "bader_charges_e": {"N79": -2.06, "H100": 0.42, "Si116": 2.81, "H119": -0.7, "sum over the atoms from the gas": 0.01}, "gap_eV": {"r²SCAN+rVV10": 4.45, "HSE06-D3(BJ)": 5.23}, "dipole_e_Å": -0.1}}, "vibrations": {"method": "r²SCAN+rVV10, harmonic, with imaginary wavenumbers written as negative", "moving_atoms": "CH6Si", "zero_point_energy_less_the_reactants_eV": 0.03, "wavenumbers_per_cm": [3129, 3113, 3033, 2201, 2197, 2191, 1446, 1442, 1275, 969, 949, 941, 877, 872, 708, 542, 533, 249, 145, 94, 86, 63, 48, 33]}, "positions_Å": "Si62 3.98 8.98 13.65; Si75 6.44 8.09 14.68; N79 4.77 8.20 14.94; N83 2.08 11.47 15.52; H98 4.24 7.43 15.35; H100 2.28 10.74 16.20; Si116 4.41 9.42 18.05; H117 5.26 10.25 17.15; H118 4.27 10.19 19.32; H119 3.05 9.33 17.44; C120 5.11 7.73 18.40; H121 6.13 7.81 18.79; H122 4.50 7.22 19.14; H123 5.16 7.12 17.50"}, "reactions": [{"sort": "exchange of its H with the face's O–H", "equation": "O–H* + SiH₃Me → O–SiH₂Me* + H₂", "reacting_bonds": {"where_the_path's_search_began": "at an OH bonded to one Si, with that group's own hydrogen", "bonds_to_form": ["H105–H117", "Si116–O104"], "bonds_to_break": ["O104–H105", "Si116–H117"]}, "outcome": "One saddle was found on the path.", "values": [{"quantity": "barrier, from the bound molecule to the highest saddle", "eV": {"r²SCAN+rVV10": 1.37, "HSE06-D3(BJ)": 1.38, "optB88-vdW": 1.4, "rev-vdW-DF2": 1.33, "ωB97M-V": 1.51}, "agreement": "The slab's 5 methods with dispersion span 0.18 eV, or 13% of r²SCAN+rVV10's value."}, {"quantity": "energy of the highest saddle, from the reactants apart", "eV": {"r²SCAN+rVV10": 0.97, "HSE06-D3(BJ)": 0.91, "optB88-vdW": 0.92, "rev-vdW-DF2": 0.98, "ωB97M-V": 1.07}, "agreement": "The slab's 5 methods with dispersion agree on the sign, and span 0.16 eV, or 16% of r²SCAN+rVV10's value."}, {"quantity": "energy of the path's last minimum, from the reactants apart. It lies near or above the products apart, and no barrier between the two is known", "eV": {"r²SCAN+rVV10": -1.07, "HSE06-D3(BJ)": -1.09, "optB88-vdW": -1.14, "rev-vdW-DF2": -0.99, "ωB97M-V": -1.09}, "agreement": "The slab's 5 methods with dispersion agree on the sign, and span 0.15 eV, or 14% of r²SCAN+rVV10's value."}, {"quantity": "reaction energy with the by-product in the gas, from the reactants apart", "eV": {"r²SCAN+rVV10": -1.14, "HSE06-D3(BJ)": -1.12, "optB88-vdW": -1.22, "rev-vdW-DF2": -1.08, "ωB97M-V": -1.13}, "agreement": "The slab's 5 methods with dispersion agree on the sign, and span 0.14 eV, or 12% of r²SCAN+rVV10's value."}], "states": [{"state": "the path's start", "is": "a minimum", "energy_eV": -0.31, "lengths_Å": {"H105–H117": 1.94, "Si116–O104": 3.43, "O104–H105": 0.96, "Si116–H117": 1.49}, "bonded_neighbours_Å": {"O104": "H105 0.96, Si75 1.64", "H105": "O104 0.96", "Si116": "H118 1.48, H119 1.49, H117 1.49, C120 1.86", "H117": "Si116 1.49"}, "bader_charges_e": {"O104": -1.45, "H105": 0.6, "Si116": 2.81, "H117": -0.71, "sum over the atoms from the gas": 0.03}, "gap_eV": {"r²SCAN+rVV10": 4.48, "HSE06-D3(BJ)": 5.29}, "dipole_e_Å": -0.07}, {"state": "the saddle", "is": "a saddle", "energy_eV": 0.97, "lengths_Å": {"H105–H117": 1.31, "Si116–O104": 1.8, "O104–H105": 1.06, "Si116–H117": 1.86}, "angles_deg": {"O104–H105–H117": 126, "Si116–H117–H105": 77, "H105–O104–Si116": 86, "H117–Si116–O104": 70}, "imaginary_wavenumber_per_cm": 772, "bonded_neighbours_Å": {"O104": "H105 1.06, Si75 1.71, Si116 1.80", "H105": "O104 1.06", "Si116": "H118 1.49, H119 1.51, H117 1.86, O104 1.80, C120 1.86", "H117": "Si116 1.86"}, "bader_charges_e": {"O104": -1.57, "H105": 0.58, "Si116": 2.9, "H117": -0.6}, "gap_eV": {"r²SCAN+rVV10": 4.52, "HSE06-D3(BJ)": 5.32}, "dipole_e_Å": -0.31}, {"state": "the path's end", "is": "a minimum", "energy_eV": -1.07, "lengths_Å": {"H105–H117": 0.75, "Si116–O104": 1.64, "O104–H105": 2.51, "Si116–H117": 2.98}, "bonded_neighbours_Å": {"O104": "Si75 1.63, Si116 1.64", "H105": "H117 0.75", "Si116": "H119 1.49, H118 1.49, O104 1.64, C120 1.85", "H117": "H105 0.75"}, "bader_charges_e": {"O104": -1.69, "H105": 0.05, "Si116": 2.99, "H117": -0.04}, "gap_eV": {"r²SCAN+rVV10": 4.52, "HSE06-D3(BJ)": 5.31}, "dipole_e_Å": -0.07}, {"state": "the surface after the step", "is": "a minimum", "lengths_Å": {"Si116–O104": 1.64}, "bonded_neighbours_Å": {"O104": "Si75 1.63, Si116 1.64", "Si116": "H119 1.49, H118 1.49, O104 1.64, C120 1.85"}, "bader_charges_e": {"O104": -1.7, "Si116": 2.99}, "gap_eV": {"r²SCAN+rVV10": 4.47, "HSE06-D3(BJ)": 5.26}, "band_edges_from_the_vacuum_eV": {"r²SCAN+rVV10": {"highest_filled": -5.53, "lowest_empty": -1.06}, "HSE06-D3(BJ)": {"highest_filled": -6.18, "lowest_empty": -0.92}}, "dipole_e_Å": -0.06}, {"state": "the leaving gas", "is": "a molecule of H₂", "lengths_Å": {"H105–H117": 0.74}, "bonded_neighbours_Å": {"H105": "H117 0.74", "H117": "H105 0.74"}, "bader_charges_e": {"H105": 0.0, "H117": 0.0}, "homo_lumo_gap_eV": {"r²SCAN+rVV10": 10.91, "HSE06-D3(BJ)": 11.49}}], "vibrations_at_its_top": {"method": "r²SCAN+rVV10, harmonic, with imaginary wavenumbers written as negative", "moving_atoms": "CH7OSi", "zero_point_energy_less_the_reactants_eV": -0.06, "wavenumbers_per_cm": [3117, 3096, 3015, 2390, 2169, 2079, 1455, 1452, 1426, 1271, 1104, 1036, 988, 936, 853, 809, 792, 724, 680, 538, 516, 430, 234, 179, 159, 149, 116, 62, 45, -755]}, "positions_Å": {"the saddle": "Si75 6.42 8.11 14.64; O104 7.41 8.72 15.89; H105 7.95 9.63 15.87; Si116 7.42 8.91 17.69; H117 8.37 10.31 16.91; H118 6.59 9.99 18.28; H119 6.48 7.73 17.82; C120 8.98 8.38 18.56; H121 9.46 9.23 19.04; H122 8.78 7.61 19.30; H123 9.69 8.00 17.83", "the surface after the step": "Si75 6.43 8.10 14.70; O104 7.32 8.52 16.00; Si116 7.02 8.85 17.58; H118 6.26 10.13 17.69; H119 6.16 7.79 18.17; C120 8.63 8.99 18.48; H121 9.26 9.79 18.07; H122 8.47 9.18 19.54; H123 9.20 8.06 18.39"}}, {"sort": "exchange of its H with the face's N–H", "equation": "N–H* + SiH₃Me → N–SiH₂Me* + H₂", "reacting_bonds": {"where_the_path's_search_began": "at an NH₂ bonded to one Si, with that group's own hydrogen", "bonds_to_form": ["H114–H118", "Si116–N113"], "bonds_to_break": ["N113–H114", "Si116–H118"]}, "outcome": "One saddle was found on the path.", "values": [{"quantity": "barrier, from the bound molecule to the highest saddle", "eV": {"r²SCAN+rVV10": 1.53, "HSE06-D3(BJ)": 1.55, "optB88-vdW": 1.54, "rev-vdW-DF2": 1.45, "ωB97M-V": 1.64}, "agreement": "The slab's 5 methods with dispersion span 0.19 eV, or 12% of r²SCAN+rVV10's value."}, {"quantity": "energy of the highest saddle, from the reactants apart", "eV": {"r²SCAN+rVV10": 1.14, "HSE06-D3(BJ)": 1.07, "optB88-vdW": 1.05, "rev-vdW-DF2": 1.1, "ωB97M-V": 1.2}, "agreement": "The slab's 5 methods with dispersion agree on the sign, and span 0.15 eV, or 13% of r²SCAN+rVV10's value."}, {"quantity": "reaction energy with all the products on the surface, from the reactants apart", "eV": {"r²SCAN+rVV10": -0.6, "HSE06-D3(BJ)": -0.62, "optB88-vdW": -0.65, "rev-vdW-DF2": -0.54, "ωB97M-V": -0.62}, "agreement": "The slab's 5 methods with dispersion agree on the sign, and span 0.11 eV, or 18% of r²SCAN+rVV10's value."}, {"quantity": "reaction energy with the by-product in the gas, from the reactants apart", "eV": {"r²SCAN+rVV10": -0.56, "HSE06-D3(BJ)": -0.55, "optB88-vdW": -0.62, "rev-vdW-DF2": -0.52, "ωB97M-V": -0.56}, "agreement": "The slab's 5 methods with dispersion agree on the sign, and span 0.10 eV, or 18% of r²SCAN+rVV10's value."}, {"quantity": "desorption energy of the by-product, which includes the surface's relaxation afterwards, with no barrier searched for", "eV": {"r²SCAN+rVV10": 0.04, "HSE06-D3(BJ)": 0.06, "optB88-vdW": 0.04, "rev-vdW-DF2": 0.02, "ωB97M-V": 0.06}, "agreement": "The slab's 5 methods with dispersion agree on the sign, and span 0.04 eV, about a value near zero."}], "states": [{"state": "the saddle", "is": "a saddle", "energy_eV": 1.14, "lengths_Å": {"H114–H118": 1.66, "Si116–N113": 1.86, "N113–H114": 1.05, "Si116–H118": 2.3}, "angles_deg": {"N113–H114–H118": 126, "Si116–H118–H114": 66, "H114–N113–Si116": 95, "H118–Si116–N113": 71}, "imaginary_wavenumber_per_cm": 380, "bonded_neighbours_Å": {"N113": "H115 1.02, H114 1.05, Si84 1.81, Si116 1.86", "H114": "N113 1.05", "Si116": "H117 1.47, H119 1.50, C120 1.86, N113 1.86", "H118": "none"}, "bader_charges_e": {"N113": -1.74, "H114": 0.46, "Si116": 2.85, "H118": -0.59}, "gap_eV": {"r²SCAN+rVV10": 4.22, "HSE06-D3(BJ)": 4.79}, "dipole_e_Å": -0.13}, {"state": "the path's end", "is": "a minimum", "energy_eV": -0.6, "lengths_Å": {"H114–H118": 0.75, "Si116–N113": 1.73, "N113–H114": 2.78, "Si116–H118": 3.57}, "bonded_neighbours_Å": {"N113": "H115 1.02, Si84 1.71, Si116 1.73", "H114": "H118 0.75", "Si116": "H119 1.49, H117 1.49, N113 1.73, C120 1.86", "H118": "H114 0.75"}, "bader_charges_e": {"N113": -2.01, "H114": 0.0, "Si116": 2.94, "H118": 0.01}, "gap_eV": {"r²SCAN+rVV10": 4.51, "HSE06-D3(BJ)": 5.32}, "dipole_e_Å": -0.01}, {"state": "the surface after the step", "is": "a minimum", "lengths_Å": {"Si116–N113": 1.73}, "bonded_neighbours_Å": {"N113": "H115 1.02, Si84 1.71, Si116 1.73", "Si116": "H117 1.49, H119 1.49, N113 1.73, C120 1.86"}, "bader_charges_e": {"N113": -2.01, "Si116": 2.95}, "gap_eV": {"r²SCAN+rVV10": 4.46, "HSE06-D3(BJ)": 5.24}, "band_edges_from_the_vacuum_eV": {"r²SCAN+rVV10": {"highest_filled": -5.49, "lowest_empty": -1.04}, "HSE06-D3(BJ)": {"highest_filled": -6.16, "lowest_empty": -0.92}}, "dipole_e_Å": -0.04}]}], "rates": {"about": "Rates are by transition-state theory, from each named method's energies on r²SCAN+rVV10's structures, with a value for each temperature. The spread is the range of the methods' logarithms. rev-vdW-DF2 and optB88-vdW are close kin, so their agreement shows little. Gases are ideal, with their translation, rigid rotation, symmetry number and spin. Calculated vibrations are r²SCAN+rVV10's harmonic ones, of the whole molecule and of the surface's light atoms that it engages. A small imaginary one counts as real, and any under 50 cm⁻¹ is raised to that. Estimated vibrations come from a rule of ours, which turns a gas's rigid motions into soft vibrations and is fitted to calculated ones, so their prefactors are only typical ones. On 919 calculated states, most of them outside that fit, it misses the free energy's thermal part by 12% on average (about 13-fold in a rate at 280 °C), and by far more with bulky ligands, so it's shifted to match a like calculated state where there is one. Every site is taken to cover 0.2 nm², to match the calculated one, to ignore its neighbours and to trap each molecule that strikes it while it's empty. Desorption follows from that by detailed balance. “At once” marks a constant over kT/h, about 10¹³ s⁻¹, where this theory fails and no spread is given. A reaction's rate is how fast an unreacted site is converted for good, if that were its only reaction. A product can fall back until its by-product leaves, or until a further step uses it up, which is assumed to take a second. Only the time that a site spends unreacted is counted, so a rate can exceed that step's. The rate includes the wait for a molecule, so it can't exceed the collisions, and methods that all reach that limit may still differ on the barrier. Tunnelling, other conformers and a weakly bound molecule's free gliding are left out, so the spread isn't the whole error. These are single steps on an ideal face, and not rates of growth.", "celsius": [150, 250, 350, 450], "gas_pressure_Pa": 10, "log10_collisions_with_a_site_per_second": [4.6, 4.5, 4.5, 4.5], "the_whole_molecule": {"vibrations": "calculated", "entropy_of_adsorption_J_per_mol_K_at_250_C_and_1_bar": -129, "desorption": {"log10_prefactor_per_second_at_250_C": 15.1, "arrhenius_activation_energy_eV_at_250_C": {"r²SCAN+rVV10": 0.28, "rev-vdW-DF2": 0.24, "optB88-vdW": 0.37, "HSE06-D3(BJ)": 0.36, "ωB97M-V": 0.33}, "log10_rate_constant_per_second": {"r²SCAN+rVV10": [11.7, 12.3, 12.8, 13.0], "rev-vdW-DF2": [12.2, 12.7, 13.1, "at once"], "optB88-vdW": [10.6, 11.5, 12.1, 12.4], "HSE06-D3(BJ)": [10.7, 11.6, 12.1, 12.5], "ωB97M-V": [11.1, 11.9, 12.4, 12.7], "spread": [1.6, 1.2, 1.0, null]}}, "log10_share_of_sites_taken_if_it_did_not_react": {"r²SCAN+rVV10": [-7.1, -7.8, -8.3, -8.6], "rev-vdW-DF2": [-7.6, -8.2, -8.6, -8.9], "optB88-vdW": [-6.1, -7.0, -7.6, -8.0], "HSE06-D3(BJ)": [-6.1, -7.0, -7.6, -8.0], "ωB97M-V": [-6.5, -7.3, -7.9, -8.2], "spread": [1.5, 1.2, 1.0, 0.9]}}, "reactions": [{"equation": "O–H* + SiH₃Me → O–SiH₂Me* + H₂", "vibrations": "calculated", "over_its_transition_state_from_the_bound_molecule": {"log10_prefactor_per_second_at_250_C": 11.4, "arrhenius_activation_energy_eV_at_250_C": {"r²SCAN+rVV10": 1.25, "rev-vdW-DF2": 1.22, "optB88-vdW": 1.28, "HSE06-D3(BJ)": 1.27, "ωB97M-V": 1.4}, "log10_rate_constant_per_second": {"r²SCAN+rVV10": [-3.5, -0.7, 1.2, 2.6], "rev-vdW-DF2": [-3.2, -0.4, 1.5, 2.9], "optB88-vdW": [-3.9, -1.0, 1.0, 2.4], "HSE06-D3(BJ)": [-3.7, -0.9, 1.1, 2.5], "ωB97M-V": [-5.3, -2.1, 0.0, 1.6], "spread": [2.1, 1.7, 1.5, 1.3]}}, "log10_reverse_rate_constant_per_second": {"r²SCAN+rVV10": [-12.2, -7.6, -4.6, -2.4], "rev-vdW-DF2": [-11.3, -6.9, -3.9, -1.8], "optB88-vdW": [-12.4, -7.8, -4.7, -2.5], "HSE06-D3(BJ)": [-11.6, -7.2, -4.2, -2.0], "ωB97M-V": [-13.6, -8.8, -5.5, -3.2], "spread": [2.3, 1.9, 1.6, 1.4]}, "log10_chance_that_a_colliding_molecule_reacts_before_it_leaves": {"r²SCAN+rVV10": [-15.2, -13.0, -11.5, -10.4], "rev-vdW-DF2": [-15.3, -13.1, -11.6, -10.5], "optB88-vdW": [-14.6, -12.5, -11.1, -10.0], "HSE06-D3(BJ)": [-14.4, -12.4, -11.0, -10.0], "ωB97M-V": [-16.4, -14.0, -12.3, -11.1], "spread": [2.0, 1.6, 1.3, 1.1]}, "log10_rate_per_site_per_second_if_it_were_the_only_reaction": {"r²SCAN+rVV10": [-10.6, -8.5, -7.0, -5.9], "rev-vdW-DF2": [-10.7, -8.6, -7.1, -6.0], "optB88-vdW": [-10.0, -8.0, -6.6, -5.6], "HSE06-D3(BJ)": [-9.9, -7.9, -6.5, -5.5], "ωB97M-V": [-11.8, -9.5, -7.8, -6.6], "spread": [1.9, 1.6, 1.3, 1.1]}}, {"equation": "N–H* + SiH₃Me → N–SiH₂Me* + H₂", "vibrations": "calculated and estimated", "over_its_transition_state_from_the_bound_molecule": {"log10_prefactor_per_second_at_250_C": 10.9, "log10_rate_constant_per_second": {"r²SCAN+rVV10": [-6.4, -3.1, -0.8, 0.8], "rev-vdW-DF2": [-5.4, -2.3, -0.2, 1.4], "optB88-vdW": [-6.4, -3.1, -0.9, 0.8], "HSE06-D3(BJ)": [-6.5, -3.2, -0.9, 0.7], "ωB97M-V": [-7.7, -4.1, -1.7, 0.0], "spread": [2.3, 1.8, 1.5, 1.4]}}, "log10_rate_per_site_per_second_if_it_were_the_only_reaction": {"r²SCAN+rVV10": [-13.5, -10.9, -9.1, -7.8], "rev-vdW-DF2": [-13.0, -10.5, -8.8, -7.5], "optB88-vdW": [-12.5, -10.1, -8.4, -7.2], "HSE06-D3(BJ)": [-12.7, -10.2, -8.5, -7.3], "ωB97M-V": [-14.2, -11.5, -9.6, -8.2], "spread": [1.7, 1.4, 1.2, 1.0]}}]}, "run_times": ["placing of the adsorbate's starts, by geometry alone: 2 s on 4 vCPUs (AMD EPYC).", "relaxations with a learned potential, and not DFT, 2 runs (123 atoms): 1 to 34 s each on one shared H100.", "anneals by molecular dynamics, and relaxations with a learned potential, and not DFT, 3 runs (121 to 123 atoms): 21 to 67 s each on one shared H100.", "search for poses with the learned potential PET-MAD-S 1.6.0 and D3 (123 atoms): 1,963 s on 16 vCPUs (AMD EPYC).", "r²SCAN+rVV10 relaxation, with the learned potential PET-MAD choosing the steps, 14 runs (115 to 123 atoms): 38 to 166 s each on 16 vCPUs (AMD EPYC, Intel Xeon).", "r²SCAN+rVV10 single point, with a search for lower electronic states, 15 runs (115 to 123 atoms): 38 to 158 s each on 16 vCPUs (AMD EPYC, Intel Xeon).", "r²SCAN+rVV10 relaxation of a molecule in the DFT code, with the learned potential PET-MAD choosing the steps, 3 runs (2 to 8 atoms): 16 to 48 s each on 8 vCPUs (AMD EPYC, Intel Xeon).", "r²SCAN+rVV10 single point of a molecule in the DFT code, with a search for lower electronic states, 3 runs (2 to 8 atoms): 15 to 74 s each on 8 vCPUs (AMD EPYC, Intel Xeon).", "search for the step's paths with the learned potential PET-MAD and D3(BJ), 2 runs (123 atoms): 3,555 to 4,532 s each on 16 vCPUs (AMD EPYC).", "first guesses at the step's saddles with the learned potential PET-MAD and D3(BJ), 2 runs (123 atoms): 366 to 416 s each on 16 vCPUs (AMD EPYC, Intel Xeon).", "searches for saddles and their ends with a learned potential, and not DFT, 6 runs (123 atoms): 46 to 266 s each on one shared H100.", "turning groups about their bonds, with no energies, 2 runs: 2 to 3 s each on 4 vCPUs (AMD EPYC).", "checks of the proposed structures with the learned potential PET-MAD and D3(BJ), 2 runs (123 atoms): 184 to 244 s each on 8 vCPUs (AMD EPYC).", "r²SCAN+rVV10 search for saddles and their ends in the DFT code, with the learned potential PET-MAD choosing the steps, 2 runs (123 atoms): 618 to 2,722 s each on 32 vCPUs (AMD EPYC, Intel Xeon).", "rev-vdW-DF2 single point of a molecule in the DFT code, with a search for lower electronic states, 3 runs (2 to 8 atoms): 15 to 36 s each on 8 vCPUs (Intel Xeon).", "optB88-vdW single point of a molecule in the DFT code, with a search for lower electronic states, 3 runs (2 to 8 atoms): 15 to 34 s each on 8 vCPUs (Intel Xeon).", "HSE06-D3(BJ) single point of a molecule in the DFT code, with a search for lower electronic states, 3 runs (2 to 8 atoms): 13 to 32 s each on 8 vCPUs (Intel Xeon).", "ωB97M-V single point of a molecule in the DFT code, with a search for lower electronic states, 3 runs (2 to 8 atoms): 45 to 116 s each on 8 vCPUs (Intel Xeon).", "rev-vdW-DF2 single point, with a search for lower electronic states, 2 runs (115 to 123 atoms): 25 to 356 s each on 16 vCPUs (AMD EPYC, Intel Xeon).", "optB88-vdW single point, with a search for lower electronic states, 2 runs (115 to 123 atoms): 29 to 45 s each on 16 vCPUs (AMD EPYC).", "HSE06-D3(BJ) single point, with a search for lower electronic states (115 atoms): 16 s on one H200.", "ωB97M-V single point, with a search for lower electronic states (115 atoms): 33 s on one H200.", "rev-vdW-DF2 single points on 4 structures in the DFT code, with a search for lower electronic states, 2 runs (123 atoms): 149 to 197 s each on 16 vCPUs (AMD EPYC, Intel Xeon).", "optB88-vdW single points on 4 structures in the DFT code, with a search for lower electronic states, 2 runs (123 atoms): 322 to 486 s each on 16 vCPUs (Intel Xeon).", "HSE06-D3(BJ) single points on 4 structures in the DFT code, with a search for lower electronic states, 2 runs (123 atoms): 504 to 831 s each on 16 vCPUs (AMD EPYC, Intel Xeon).", "ωB97M-V single points on 4 structures in the DFT code, with a search for lower electronic states, 2 runs (123 atoms): 1,973 to 3,433 s each on 16 vCPUs (AMD EPYC, Intel Xeon).", "r²SCAN+rVV10 force constants by finite differences in the DFT code, 7 runs (115 to 123 atoms): 160 to 1,604 s each on 16 vCPUs (AMD EPYC, Intel Xeon).", "r²SCAN+rVV10 force constants by finite differences in the DFT code, 2 runs (2 to 8 atoms): 97 to 582 s each on 8 vCPUs (Intel Xeon).", "HSE06-D3(BJ) single point, with a search for lower electronic states (123 atoms): 171 s on 16 vCPUs (AMD EPYC).", "ωB97M-V single point, with a search for lower electronic states (123 atoms): 3,055 s on 16 vCPUs (Intel Xeon)."]}